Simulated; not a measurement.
{"formula": "RuSi", "space_group": "Pm-3m", "property": "dilute substitutional solute", "of": {"solute": "P"}, "method": {"name": "r²SCAN supercell, relaxed in a fixed cell and corrected for its strain", "program": "dft", "known_error": "In pure non-magnetic metals, plain r²SCAN missed 22 measured heats of solution by 0.13 eV on average and up to 0.5, 32 changes of volume by 0.6 Å³ and up to 3.8, with transition metals' the worst, and 18 bindings with a vacancy by 0.07 eV and up to 0.2, and all three heats at saturation were 0.3 to 0.7 eV too high; no compound was checked."}, "notes": ["One atom of P took the place of one of Si or Ru in a supercell of 64 atoms that repeats every 10.1 Å, and the atoms were relaxed in the fixed cell. Each of two unlike sites was calculated.", "The remaining notes are on the crystal's structure and ground state.", "A real form can lie above another if it is made at high pressure or temperature. DFT can also misrank two forms, as r²SCAN puts rutile above anatase, and hcp Co above bcc."], "caution": "Some of these results are doubtful; see the notes after them.", "structure": {"cell": {"a": 2.913}, "sites": [["Ru", "1a", 0, 0, 0], ["Si", "1b", 0.5, 0.5, 0.5]], "relaxed_in": "r²SCAN", "starting_structure": "a calculated one from the Materials Project"}, "values": {"replaces": "Si", "heat_of_solution_from_its_element_eV": -0.21, "chemical_potential_of_the_replaced_atom_for_that_heat_from_its_element_eV": -1.3, "heat_of_solution_at_saturation_eV": 1.12, "change_of_volume_Å3_per_solute_atom": 0.8, "strongest_binding_with_a_neighbouring_vacancy_that_is_not_rare_at_that_chemical_potential_eV": null}, "ground_state": {"method": "r²SCAN", "program": "dft", "energy_above_hull_meV_per_atom": 10, "magnetic_order": "none"}, "notes_on_the_results": {"notes": ["With a lone vacancy of Si, a check fails. It seems to shift the Fermi level of so small a supercell, which can make its energy far too high. So any figure below for the binding energy is only as calculated, and doesn't count as a value.", "Its heat of solution on Si is −0.21 eV, counted from black P (space group Cmce; measured enthalpies usually start from red P or else from white P, which lies higher), so dissolving it gives off heat. That is for the growth of the host that favours the solute most, with a chemical potential, counted from the element at 0 K, of −1.30 eV for Si, in equilibrium with elemental Ru. The heat would be 4.01 eV on Ru, in the growth that favours each. So those differences needn't be site preferences. The P prefers the site of Si to that of Ru by 5.00 eV where the host is grown poorest in Si, and the site of Si to that of Ru by 3.44 eV where it is poorest in Ru. At saturation the heat on Si is 1.12 eV, with chemical potentials, counted from the elements at 0 K, of −0.74 eV for P and −0.71 eV for Si, in equilibrium with solid Ru₂SiP from our own calculations. That heat depends on how stable solid Ru₂SiP really is, for which only a predicted structure was used. The higher the heat at saturation, the less dissolves.", "With the P on Si, relaxing moves the nearest atoms: 8 Ru by 0.01 Å inwards; 6 Si by 0.03 Å outwards. The P stays on the site, and as nearest neighbours has 8 Ru at 2.51 Å and 6 Si at 2.94 Å. By the cell's stress and the host's bulk modulus, each atom of P would swell the crystal by 0.8 Å³, or 7% of a mean atom's volume. This state has no moments, and no run started with one on the solute.", "On Ru the P would change the volume by +6.3 Å³, ends 0.60 Å off the site, and has 5 Si at 2.26 to 2.51 Å and 3 Ru at 2.52 Å.", "Its binding energy with a vacancy of Si at 2.91 Å is 0.30 eV, so they attract. There the P, which is on Si, moves 0.23 Å towards the empty site. With other neighbours it is 0.17 eV for Ru at 2.52 Å. Each is counted from the solute and the vacancy in cells of their own, with every cell corrected for its strain. A lone vacancy takes −0.85 eV on Si and 2.07 eV on Ru, in the growth for which the heat of solution is given. A kind that takes over 0.3 eV more than the cheapest is rare, and its binding doesn't count.", "No site between the atoms was calculated. Each cell was relaxed again after the P, or a lone vacancy's neighbour, had been pushed 0.3 Å off its place, so that no symmetry could hold it. That lowered the cell's energy by 0.27 eV for the lone P on Ru, and the results above are for that form. A lower form may still have been missed. Zero-point motion and the entropy of vibrations are left out.", "The remaining notes are on the crystal's structure and ground state.", "The crystal lies 10 meV per atom above another structure of this formula, one from the Materials Project in space group P2_13."]}, "run_times": {"this_property": ["Choice of a supercell: 3 s on 16 vCPUs (AMD EPYC).", "r²SCAN single point, 3 runs (2 atoms, 6,912 k-points): 5 to 6 s each on 4 vCPUs (AMD EPYC), summing to 16 s.", "r²SCAN single point, 14 runs: from 22 s (64 atoms, 3×3×3 k-mesh, spin-polarised) to 3.6 min (64 atoms, 6×6×6 k-mesh) on 16 vCPUs (AMD EPYC), summing to 15 min.", "r²SCAN relaxation in a fixed cell, 19 runs (3×3×3 k-mesh): from 16 s (64 atoms, 4 steps) to 2.7 min (64 atoms, 10 steps) on 16 vCPUs (AMD EPYC), summing to 17 min.", "Together these used 8.6 vCPU-hours.", "Its runs, timed or not, include those on the perfect crystal, but not any shared ones behind its elements' energies and its competing phases."]}}